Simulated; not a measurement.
{"material": "amorphous Si₅₈N₂₆H₁₆ at 2.060 g/cm³", "family": "covalent amorphous films", "design": {"base": "Si", "second": "N", "second_percent": 26, "third": "H", "third_percent": 16, "fourth": null, "fourth_percent": 0, "packing": 82}, "nominal_atomic_percent": {"H": 16.0, "N": 26.0, "Si": 58.0}, "method": "One cell of this glass, which learned potentials quenched from the melt and DFT then relaxed. One cell's values scatter about the glass's. Springs hindered gas molecules from forming while it was hot, and where there is Si they also hinder any O from bonding to C or H. The density is an input. So fast a quench leaves far more dangling bonds than a real film has, and the composition may really crystallise or unmix. VASP then calculated the cells in r²SCAN+rVV10 at one k-point, without spin. A cell counts as relaxed if no force is over 0.15 eV/Å. A learned potential proposes how the ions follow a strain or a field, and directions in which it slides are pinned. That can leave one cell's modulus a fifth too high. The moduli are Voigt's averages, an upper bound. Neighbours are counted within 0.4 Å of the sum of their covalent radii but not across four-membered rings, and their means are over the atoms other than hydrogen. The mean bond length averages each kind of bond's median, and leaves out bonds to hydrogen. The formation energy is from the elements' crystals and molecules, whose runs had their own cutoff and k-meshes, with no correction. The electrons' responses are plain r²SCAN's. The spectrum is of independent electrons on a finer mesh, with the empty bands raised by HSE06's shift. The index is at 633 nm, from ε∞ in a finite field, with that spectrum's dispersion. A defect's absorption can pull a cell's index below √ε∞.", "check_against_measurements": {"summary": "Against measurements on deposited films, at their measured densities, this method's mean error, and its root-mean-square error in a change, were: Young's modulus 15% high and 31% (9 cases, and 4 with no value); index 31% high and 76% (10 cases, and 7 with no value); dielectric constant κ 4% low and 23% (13 cases, and 1 with no value). Over amorphous materials of all sorts, they were 1% high and 2% for 50 bond lengths, and 1% high and 13% for 53 coordination numbers. The index did no better than predicting no change. No formation energy or thermal conductivity was compared.", "properties": {"Young's modulus": {"bar": "missed, with an error in a change of 31%, against a bar of 22% and 143% for predicting no change", "least_change_taken_as_resolved": "37%"}, "dielectric constant κ": {"bar": "missed, with an error in a change of 23%, against a bar of 15% and 40% for predicting no change", "least_change_taken_as_resolved": "27%"}, "mean bond length": {"bar": "missed, with an error in a change of 2.7% among films, against a bar of 2% and 22% for predicting no change", "least_change_taken_as_resolved": "4%"}, "mean coordination number": {"bar": "missed, with an error in a change of 13% (15% among films), against a bar of 10% and 69% for predicting no change", "least_change_taken_as_resolved": "17%"}}, "failed": {"refractive index": "an error in a change of 76%, against a bar of 3.5% and 18% for predicting no change"}}, "atoms_in_the_cell": {"H": 18, "N": 30, "Si": 66}, "density_g_per_cm3": 2.06, "youngs_modulus_gpa": 103.612, "mean_coordination": 3.688, "mean_bond_length_angstrom": 2.061, "formation_energy_ev_per_atom": -0.356, "pressure_gpa": -2.71, "bulk_modulus_gpa": 59.621, "shear_modulus_gpa": 42.802, "electronic_dielectric_constant": 6.805, "hse06_gap_between_levels_at_gamma_ev": 1.661, "failures": [], "structure_from_the_learned_potential": {"cubic_cell_side_angstrom": 12.271, "positions_angstrom": {"H": [[7.283, 11.795, 3.481], [3.967, 8.448, 0.69], [0.688, 0.137, 7.914], [6.89, 9.461, 10.249], [5.465, 9.196, 1.969], [1.775, 1.938, 11.849], [10.308, 11.39, 8.254], [7.147, 6.295, 6.263], [11.176, 7.298, 1.02], [7.707, 0.84, 1.69], [4.91, 2.978, 2.105], [4.563, 11.671, 9.839], [12.23, 4.415, 2.15], [5.589, 10.476, 11.62], [10.932, 10.072, 11.293], [4.358, 11.236, 7.492], [1.887, 2.679, 1.428], [0.171, 7.818, 10.973]], "N": [[0.225, 6.747, 3.294], [9.165, 10.225, 6.161], [9.17, 7.626, 7.05], [2.571, 0.122, 5.969], [0.991, 11.54, 3.751], [1.06, 2.371, 6.459], [0.519, 4.753, 7.559], [2.409, 4.714, 2.869], [0.285, 4.256, 4.716], [7.504, 11.097, 4.19], [11.538, 9.134, 7.396], [7.525, 8.342, 4.748], [11.704, 6.723, 6.085], [11.519, 1.445, 4.473], [11.948, 9.319, 2.441], [3.755, 11.971, 3.448], [11.892, 11.255, 6.102], [9.191, 0.671, 5.712], [10.333, 11.216, 3.791], [1.913, 1.962, 3.89], [1.479, 7.664, 0.865], [5.598, 9.576, 2.906], [0.773, 8.959, 4.929], [2.684, 9.408, 2.784], [4.029, 9.918, 5.257], [4.239, 2.428, 2.636], [2.072, 9.996, 7.304], [11.187, 6.66, 8.879], [10.312, 8.38, 4.421], [8.692, 9.352, 2.345]], "Si": [[8.25, 9.093, 0.658], [10.31, 9.585, 3.137], [2.617, 2.969, 2.668], [9.658, 4.114, 5.861], [10.606, 10.581, 7.065], [3.729, 5.907, 2.592], [4.234, 8.276, 5.88], [4.371, 5.989, 8.425], [0.383, 5.716, 8.975], [6.315, 0.423, 1.321], [10.614, 5.135, 11.925], [5.722, 1.762, 11.741], [10.296, 6.893, 10.403], [6.302, 1.759, 4.939], [2.246, 3.118, 11.089], [11.888, 7.671, 4.671], [3.32, 10.932, 6.499], [2.693, 2.328, 8.896], [0.039, 7.724, 1.837], [8.127, 9.792, 9.471], [5.604, 3.324, 6.471], [7.686, 4.154, 9.612], [5.575, 5.206, 1.051], [3.869, 4.885, 6.379], [8.588, 5.112, 3.914], [7.528, 3.67, 1.319], [0.571, 2.522, 4.835], [4.963, 0.927, 3.158], [5.569, 0.48, 9.692], [4.074, 10.226, 3.564], [7.404, 6.799, 0.229], [0.57, 9.806, 6.427], [7.836, 7.862, 8.252], [1.087, 9.837, 3.438], [11.742, 11.963, 4.516], [9.018, 5.457, 1.442], [2.947, 8.559, 7.833], [1.68, 0.976, 7.243], [1.87, 3.71, 7.243], [7.926, 2.67, 11.469], [2.954, 8.031, 1.701], [9.889, 2.013, 4.812], [7.589, 11.972, 8.645], [9.781, 9.14, 11.099], [6.989, 6.644, 4.82], [2.401, 6.936, 9.376], [7.872, 0.385, 10.839], [8.05, 6.391, 10.136], [2.32, 0.302, 4.233], [9.028, 8.575, 5.603], [4.93, 2.367, 8.483], [7.98, 2.851, 3.518], [4.643, 6.352, 4.669], [9.008, 11.425, 4.937], [0.538, 4.793, 11.171], [0.718, 5.082, 3.235], [5.445, 8.028, 7.855], [6.865, 10.909, 12.254], [4.457, 3.799, 11.729], [7.273, 9.529, 3.502], [11.812, 5.006, 6.142], [7.819, 1.145, 6.721], [5.378, 4.299, 9.683], [10.886, 7.531, 7.421], [1.313, 7.022, 11.512], [7.874, 3.47, 7.317]]}}, "structure_relaxed_by_dft": {"cubic_cell_side_angstrom": 12.271, "positions_angstrom": {"H": [[7.292, 11.787, 3.484], [3.969, 8.434, 0.709], [0.664, 0.138, 7.902], [6.974, 9.47, 10.31], [5.488, 9.28, 1.916], [1.83, 1.841, 11.795], [10.292, 11.366, 8.281], [7.092, 6.284, 6.302], [11.16, 7.232, 1.011], [7.747, 0.906, 1.778], [4.926, 2.998, 2.185], [4.298, 11.685, 9.643], [12.215, 4.417, 2.143], [5.76, 10.675, 11.546], [10.99, 10.012, 11.35], [4.393, 11.269, 7.452], [1.916, 2.666, 1.382], [0.178, 7.734, 10.965]], "N": [[0.223, 6.74, 3.311], [9.17, 10.217, 6.166], [9.159, 7.637, 7.068], [2.55, 0.116, 5.954], [0.977, 11.51, 3.755], [1.064, 2.374, 6.423], [0.52, 4.743, 7.541], [2.398, 4.697, 2.859], [0.271, 4.248, 4.709], [7.502, 11.085, 4.196], [11.539, 9.111, 7.393], [7.518, 8.338, 4.751], [11.67, 6.702, 6.095], [11.494, 1.425, 4.472], [11.938, 9.286, 2.45], [3.75, 11.956, 3.439], [11.888, 11.23, 6.107], [9.183, 0.667, 5.722], [10.326, 11.199, 3.803], [1.88, 1.939, 3.853], [1.465, 7.626, 0.883], [5.588, 9.568, 2.891], [0.77, 8.938, 4.942], [2.672, 9.377, 2.786], [4.0, 9.896, 5.25], [4.235, 2.419, 2.66], [2.091, 10.003, 7.31], [11.163, 6.61, 8.895], [10.304, 8.367, 4.423], [8.685, 9.343, 2.345]], "Si": [[8.259, 9.128, 0.643], [10.303, 9.571, 3.138], [2.614, 2.946, 2.646], [9.629, 4.116, 5.828], [10.605, 10.566, 7.08], [3.721, 5.873, 2.588], [4.186, 8.244, 5.898], [4.36, 5.995, 8.411], [0.38, 5.673, 8.993], [6.37, 0.467, 1.367], [10.477, 4.847, 11.891], [5.723, 1.65, 11.717], [10.242, 6.794, 10.422], [6.306, 1.755, 4.948], [2.251, 3.069, 11.074], [11.878, 7.658, 4.689], [3.33, 10.943, 6.485], [2.693, 2.362, 8.853], [0.016, 7.689, 1.838], [8.195, 9.864, 9.525], [5.597, 3.307, 6.478], [7.696, 4.212, 9.602], [5.538, 5.206, 0.994], [3.869, 4.873, 6.367], [8.537, 5.126, 3.917], [7.496, 3.731, 1.269], [0.549, 2.512, 4.811], [4.967, 0.916, 3.186], [5.421, 0.397, 9.712], [4.061, 10.205, 3.559], [7.377, 6.853, 0.193], [0.587, 9.793, 6.442], [7.836, 7.964, 8.259], [1.081, 9.806, 3.446], [11.733, 11.943, 4.522], [9.005, 5.515, 1.472], [2.981, 8.585, 7.905], [1.665, 0.981, 7.237], [1.877, 3.728, 7.185], [8.659, 3.113, 11.495], [2.951, 7.996, 1.711], [9.857, 1.996, 4.773], [7.554, 12.092, 8.836], [9.849, 9.071, 11.125], [6.964, 6.649, 4.858], [2.389, 6.919, 9.388], [7.861, 0.873, 10.937], [7.997, 6.456, 10.089], [2.304, 0.282, 4.218], [9.028, 8.569, 5.606], [4.933, 2.314, 8.477], [7.937, 2.865, 3.459], [4.623, 6.348, 4.662], [9.0, 11.416, 4.949], [0.498, 4.729, 11.19], [0.71, 5.074, 3.233], [5.442, 8.047, 7.807], [7.034, 11.065, 12.22], [4.511, 3.714, 11.681], [7.257, 9.522, 3.502], [11.783, 4.982, 6.147], [7.805, 1.13, 6.748], [5.395, 4.265, 9.642], [10.879, 7.509, 7.445], [1.319, 6.948, 11.533], [7.86, 3.494, 7.315]]}}, "run_times": ["melt and quenches on learned NEPs in LAMMPS, and an anneal on PET-MAD-S 1.6, 6 runs (110 to 114 atoms): 5,683 to 6,006 s each on 4 vCPUs (AMD EPYC).", "r²SCAN+rVV10 relaxation in VASP, 6 runs (110 to 114 atoms): 829 to 2,116 s each on 16 vCPUs (AMD EPYC, Intel Xeon).", "r²SCAN response to a field in VASP, 4 runs (110 to 114 atoms): 1,543 to 2,885 s each on 16 vCPUs (AMD EPYC, Intel Xeon).", "r²SCAN+rVV10 force constants in VASP, 4 runs (110 to 114 atoms): 817 to 1,521 s each on 16 vCPUs (AMD EPYC, Intel Xeon).", "r²SCAN+rVV10 elastic constants in VASP, 6 runs (110 to 114 atoms): 978 to 2,157 s each on 16 vCPUs (AMD EPYC, Intel Xeon).", "HSE06 levels in VASP, 4 runs (110 to 114 atoms): 136 to 164 s each on 16 vCPUs (AMD EPYC, Intel Xeon).", "r²SCAN optical spectrum in VASP, 4 runs (110 to 114 atoms): 460 to 869 s each on 16 vCPUs (AMD EPYC, Intel Xeon).", "r²SCAN response to a field in VASP (again, by damped steps, as the Born charges had missed their sum rule), 3 runs (110 to 114 atoms): 2,814 to 6,031 s each on 16 vCPUs (AMD EPYC, Intel Xeon)."]}